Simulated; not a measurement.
{"formula": "LiAmW2O8", "space_group": "P2/c", "property": "magnetic ground state among collinear orders", "method": {"name": "r²SCAN", "program": "dft", "known_error": "On compounds of Ce, Yb and the actinides in our tests, it told rightly whether a magnet has a net moment or is an antiferromagnet in 29 of 41, and gave moments to 30 of 43 that have no magnetic order."}, "notes": ["The moments are spins alone, and a site's is that within a sphere whose radius is about 0.4 of its atom's shortest bond.", "The values with spin–orbit coupling rest on a further run, with no atom moved and the spins started along c. All the others leave it out.", "Nearly all the compounds of Am from which the hull is built are copies of like elements' compounds, so a missing competing phase is likelier than usual.", "A partly filled 5f shell has several states in r²SCAN, and a calculation can end in one that is up to 0.1 eV per atom above the lowest, with another gap and another ranking of the magnetic orders. In our tests against measurement, r²SCAN bound trivalent americium too weakly, by about 0.8 eV for each Am atom, and tetravalent by 0.4. So it can make americium divalent where it really isn't.", "The moments on americium are the spins alone, without the orbital moment. In trivalent americium, the usual kind, the orbital moment cancels the spin, so americium may really have no moment.", "r²SCAN puts the filled 5f levels of americium too high and the empty ones too low, so the real gap may be much wider than r²SCAN's, as it was by 1.5 to 2 eV in our tests of three dioxides.", "The ground state's two gaps alone don't show whether spin–orbit coupling has inverted the bands.", "With spin–orbit coupling a gap in r²SCAN is usually too narrow, unless the bands are inverted, so it needn't be nearer the real one than the gap without."], "caution": "Some of these results are doubtful; see the notes after them.", "structure": {"cell": {"a": 4.949, "b": 6.124, "c": 11.002, "beta": 112.64}, "sites": [["Li", "2e", 0, 0.2155, 0.25], ["Am", "2f", 0.5, 0.6783, 0.25], ["W", "4g", 0.2668, 0.1711, 0.0221], ["O", "4g", 0.1431, 0.1062, 0.5929], ["O", "4g", 0.2179, 0.35, 0.1388], ["O", "4g", 0.295, 0.3573, 0.901], ["O", "4g", 0.3541, 0.08, 0.3875]], "relaxed_in": "r²SCAN", "starting_structure": "a guess, made by putting other elements into another crystal's structure, with its cell estimated from like compounds, by learned potentials and a fit to DFT's volumes"}, "values": {"magnetic_order": "ferromagnetic", "kind_of_order_is_decided_in_this_method": false, "net_moment_μB_per_formula_unit": 6.0, "magnetisation_T": 0.45, "site_moments_μB": {"Am": 5.34}, "with_spin_orbit": {"sizes_of_spin_moments_μB": {"Am": 5.16}, "net_spin_moment_μB_per_formula_unit": 5.85}, "without_it_on_the_same_k_points": {"sizes_of_spin_moments_μB": {"Am": 5.34}, "net_spin_moment_μB_per_formula_unit": 6.0}, "list_of_orders": [{"order": "parallel spins", "energy_meV_per_magnetic_atom": 0}, {"order": "spins opposed in none of the Am–Am pairs at 4.95 Å, none at 5.92 Å and all at 6.12 Å", "energy_meV_per_magnetic_atom": 0.8}, {"order": "spins opposed in all of the Am–Am pairs at 4.95 Å, none at 5.92 Å and all at 6.12 Å", "energy_meV_per_magnetic_atom": 1.3}, {"order": "spins opposed in all of the Am–Am pairs at 4.95 Å, none at 5.92 Å and none at 6.12 Å", "energy_meV_per_magnetic_atom": 1.3}]}, "ground_state": {"method": "r²SCAN", "program": "dft", "energy_above_hull_meV_per_atom": 10}, "notes_on_the_results": {"notes": ["By their coarse meshes of k-points, the list's energies can be several meV off.", "The crystal lies 10 meV per atom above another structure of this formula, one built by analogy with a form of LiSmW₂O₈, in space group P-1.", "The magnetic order is undecided, since the lowest states are too close to rank with confidence. One of them has opposed spins and no net moment, and the values are for another.", "This is the lowest state found from 13 collinear starts. The list's distances and energies, per Am, are from rougher runs with fewer k-points, on the structure relaxed from parallel spins. With the full k-points, and relaxed only where that promised a gain, the best other state lies 0.9 meV per Am higher. The gap depends on the order: in r²SCAN and on the same k-points, another state, with opposed spins and no net moment, has a gap that is 0.18 eV wider. The list leaves out further states, from +1.3 up."]}}